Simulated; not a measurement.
{"formula": "C11H12Cl3N2O2PS", "space_group": "P-1", "property": "Bader charges", "method": {"name": "r²SCAN+rVV10, with Bader's analysis of the density", "program": "our DFT code", "known_error": "In our tests on over 100 crystals, our DFT code's and VASP's mean charges of an element differed by 0.01 e in the median, and by about 0.3 e at most, in perchlorates, where our DFT code's match a calculation with all the electrons."}, "notes": ["Sites are numbered by element in the order of the structure's list, and are given only where an element's atoms differ by 0.05 e or more.", "A Bader charge is not an oxidation state: in a salt it's usually smaller, and in an alloy it also counts how the atoms share the space.", "Our own script averages the atoms' charges, and gives any maximum of the density on a bond between two like atoms of a non-metal or metalloid to those atoms.", "The remaining notes are on the crystal's structure and ground state.", "In a crystal of molecules, the gap in r²SCAN+rVV10 was typically 35 to 45% narrower than by G₀W₀ in our tests."], "structure": {"cell": {"a": 7.503, "b": 7.799, "c": 13.809, "alpha": 101.6, "beta": 100.45, "gamma": 104.68}, "sites": [["C", "2i", 0.0217, 0.2501, 0.0403], ["C", "2i", 0.0492, 0.8519, 0.8095], ["C", "2i", 0.0716, 0.3573, 0.6812], ["C", "2i", 0.1361, 0.1829, 0.1908], ["C", "2i", 0.2847, 0.1623, 0.2687], ["C", "2i", 0.3094, 0.2485, 0.3714], ["C", "2i", 0.3675, 0.3139, 0.0922], ["C", "2i", 0.3966, 0.0505, 0.2419], ["C", "2i", 0.4393, 0.8821, 0.5815], ["C", "2i", 0.4473, 0.2266, 0.4458], ["C", "2i", 0.4668, 0.9715, 0.6834], ["H", "2i", 0.1016, 0.6817, 0.081], ["H", "2i", 0.1168, 0.9016, 0.7538], ["H", "2i", 0.1453, 0.3401, 0.932], ["H", "2i", 0.16, 0.3742, 0.7566], ["H", "2i", 0.2213, 0.3337, 0.3924], ["H", "2i", 0.3314, 0.8985, 0.5233], ["H", "2i", 0.37, 0.2734, 0.0122], ["H", "2i", 0.3727, 0.9745, 0.1634], ["H", "2i", 0.383, 0.0611, 0.7046], ["H", "2i", 0.4682, 0.5897, 0.2446], ["H", "2i", 0.462, 0.2564, 0.1359], ["H", "2i", 0.4665, 0.2951, 0.5252], ["P", "2i", 0.4613, 0.5657, 0.1388], ["O", "2i", 0.3246, 0.6549, 0.0931], ["O", "2i", 0.3379, 0.3806, 0.8724], ["N", "2i", 0.0213, 0.2958, 0.9537], ["N", "2i", 0.1757, 0.2409, 0.1048], ["S", "2i", 0.18, 0.811, 0.9145], ["Cl", "2i", 0.0596, 0.1409, 0.6044], ["Cl", "2i", 0.1574, 0.6371, 0.3064], ["Cl", "2i", 0.1819, 0.5361, 0.6308]], "relaxed_in": "r²SCAN+rVV10", "starting_structure": "a measured one from the Crystallography Open Database"}, "values": {"mean_charges_e": {"C": 0.1, "H": 0.12, "P": 3.44, "O": -1.53, "N": -1.32, "S": 0.35, "Cl": -0.2}, "charges_of_unlike_sites_e": {"C1": 1.05, "C2": -0.19, "C3": 0.32, "C4": 0.39, "C5": 0.0, "C6": -0.03, "C7": -0.29, "C8": -0.04, "C9": -0.04, "C10": -0.03, "C11": -0.04, "H1": 0.54, "H2": 0.14, "H3": 0.54, "H4": 0.25, "H5": 0.07, "H6": 0.07, "H7": 0.13, "H8": 0.08, "H9": 0.05, "H10": -0.59, "H11": 0.08, "H12": 0.06, "N1": -1.34, "N2": -1.29}, "mean_basin_volumes_Å3": {"C": 10.2, "H": 5.9, "P": 4.4, "O": 18.3, "N": 13.6, "S": 26.5, "Cl": 29.9}}, "ground_state": {"method": "r²SCAN+rVV10", "program": "our DFT code", "energy_above_hull_meV_per_atom": 287, "magnetic_order": "none"}, "notes_on_the_results": {"notes": ["The remaining notes are on the crystal's structure and ground state.", "Its volume ends 5% smaller than in the measured structure from which it began. The calculation leaves out thermal and zero-point expansion."]}, "run_times": {"this_property": ["Our DFT code, r²SCAN+rVV10 single point with Bader charges (64 atoms, 64 k-points): 47 s on 16 vCPUs (AMD EPYC)."]}}